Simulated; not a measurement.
{"formula": "PrCuO2", "space_group": "R-3m", "property": "infrared spectrum", "method": {"name": "r²SCAN, from the harmonic vibrations at Γ and the Born charges", "program": "our DFT code", "known_error": "In our tests of r²SCAN on 200 measured infrared and Raman lines of 41 crystals, half of the frequencies were within 1.6% and nine in ten within 7%, soft ones worst, but no intensity was compared with a measurement; none of those tests used our PAW files with 4f in the core."}, "notes": ["By symmetry, the optical modes are A1g + Eg, seen in Raman spectra alone; and 2A2u + 2Eu, seen in infrared spectra alone.", "Only a few kinds of bond are examined in naming a mode's motion, so it may also stretch others.", "The lines are at their harmonic, transverse frequencies. Stability away from Γ wasn't calculated. Intensities are areas, averaged over directions and for a mole of the formula as it's written. A relative one has the largest as 100, and is null where symmetry forbids the line. Brackets give the direction of the field that is absorbed. Only the main shares of the kinetic energy are given.", "The remaining notes are on the crystal's structure and ground state.", "Pr is calculated as trivalent, with its 4f electrons held in the core, so their moment and levels are left out. Its PAW file is pslibrary's, regenerated with an added f projector that was set by agreement with VASP.", "r²SCAN binds monovalent Cu in oxides too weakly against divalent Cu and the metal, by about 0.1 eV for each Cu atom in our test against measurement. So it makes Cu₂O unstable against CuO and Cu, though the real one is stable. Pr's filled 4f level can really lie above the anions' bands, and narrow the gap greatly.", "r²SCAN puts Cu's and Ag's filled d levels too high, so such a compound's gap is typically 0.8 to 1.5 eV too narrow, and can close."], "structure": {"cell": {"a": 3.796, "c": 17.014}, "sites": [["Pr", "3a", 0, 0, 0], ["Cu", "3b", 0, 0, 0.5], ["O", "6c", 0, 0, 0.3944]], "relaxed_in": "r²SCAN", "starting_structure": "a measured one from the Crystallography Open Database"}, "values": {"infrared_active_lines": 4, "strongest_line_cm-1": 294, "its_intensity_km_per_mol": 1259, "total_intensity_km_per_mol": 2194, "highest_polar_longitudinal_frequency_cm-1": 708, "lines": [{"frequency_cm-1": 114, "symmetry": "Eu (⊥ c)", "relative_intensity": 10, "raman_active": false, "kinetic_energy": "Cu 69%, Pr 31%"}, {"frequency_cm-1": 197, "symmetry": "A2u (∥ c)", "relative_intensity": 13, "raman_active": false, "kinetic_energy": "Cu 43%, Pr 40%, O 16%", "motion": "shifts CuO₂ groups"}, {"frequency_cm-1": 294, "symmetry": "Eu (⊥ c)", "relative_intensity": 100, "raman_active": false, "kinetic_energy": "O 86%", "motion": "bends CuO₂ groups"}, {"frequency_cm-1": 351, "symmetry": "Eg", "relative_intensity": null, "raman_active": true, "kinetic_energy": "O 100%", "motion": "turns CuO₂ groups"}, {"frequency_cm-1": 620, "symmetry": "A2u (∥ c)", "relative_intensity": 51, "raman_active": false, "kinetic_energy": "O 70%, Cu 30%", "motion": "stretches Cu–O antisymmetrically"}, {"frequency_cm-1": 664, "symmetry": "A1g", "relative_intensity": null, "raman_active": true, "kinetic_energy": "O 100%", "motion": "stretches Cu–O symmetrically"}]}, "ground_state": {"method": "r²SCAN", "program": "our DFT code", "energy_above_hull_meV_per_atom": 35, "magnetic_order_without_4f_moments": "none"}, "notes_on_the_results": {"notes": ["The Born charges, as means over directions and each element's atoms, are 4.19 for Pr, 0.23 for Cu and −2.21 for O. A line's dipole needn't follow from the mean Born charges, since their principal values run from −0.34 to 1.36 for Cu."]}, "run_times": {"this_property": ["Our DFT code, r²SCAN DFPT Γ-point phonons, permittivity and Born charges with their ground state (4 atoms, 196 k-points, 256-point k-mesh for the field's response in a reduced basis, 1,944-point k-mesh for the sum of the electric susceptibility): 3.0 min on 4 vCPUs (AMD EPYC)."]}}